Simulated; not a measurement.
{"formula": "Ca3Zn3Ga2", "space_group": "Cmcm", "property": "electric field gradients and quadrupole couplings", "method": {"name": "r²SCAN", "program": "dft", "known_error": "In our tests on 74 crystals, 83 quadrupole couplings of various elements lay typically 10% from the measured ones, and within 25% four times in five, though small ones can be far off."}, "notes": ["The gradients are for atoms at rest. Vzz is the tensor's principal value of largest size. A coupling is the size of eQVzz/h, for the isotope's tabulated quadrupole moment Q (Stone, IAEA, INDC(NDS)-0833, 2021). A site's number counts its element's sites in the structure's order."], "caution": "Some of these results are doubtful; see the notes after them.", "values": {"sites": {"Ca1": {"Vzz_1e21_V_per_m2": 1.09, "asymmetry": 0.48, "isotope": "43Ca", "quadrupole_coupling_size_MHz": 1.08, "highest_NQR_line_MHz": 0.226}, "Ca2": {"Vzz_1e21_V_per_m2": 0.9, "asymmetry": 0.45, "isotope": "43Ca", "quadrupole_coupling_size_MHz": 0.887, "highest_NQR_line_MHz": 0.186}, "Zn1": {"Vzz_1e21_V_per_m2": -4.1, "asymmetry": 0.52, "isotope": "67Zn", "quadrupole_coupling_size_MHz": 12.1, "highest_NQR_line_MHz": 3.46}, "Zn2": {"Vzz_1e21_V_per_m2": 3.93, "asymmetry": 0.56, "isotope": "67Zn", "quadrupole_coupling_size_MHz": 11.6, "highest_NQR_line_MHz": 3.29}, "Ga": {"Vzz_1e21_V_per_m2": 4.58, "asymmetry": 0.62, "Vzz_axis": "at 75° to its shortest bond (to Zn)", "isotope": "69Ga", "quadrupole_coupling_size_MHz": 18.9, "highest_NQR_line_MHz": 10.1}}}, "structure": {"cell": {"a": 4.461, "b": 10.629, "c": 14.92}, "sites": [["Ca", "4c", 0, 0.1117, 0.25], ["Ca", "8f", 0, 0.4022, 0.1033], ["Zn", "4c", 0, 0.8143, 0.25], ["Zn", "8f", 0, 0.1133, 0.0382], ["Ga", "8f", 0, 0.3028, 0.6008]], "relaxed_in": "r²SCAN", "starting_structure": "a calculated one from the Alexandria database"}, "ground_state": {"method": "r²SCAN", "program": "dft", "energy_above_hull_meV_per_atom": 25, "magnetic_order": "none"}, "notes_on_the_results": {"notes": ["By Löwdin's projections, Ga's p orbital along the axis of Vzz holds 1.00 electrons, and the two across it 1.08 each on average. These counts move charge from anions to cations, so they compare only between sites with like neighbours, and to about 0.03 electron. In our tests an imbalance of under 0.2 electron followed the gradient poorly.", "At Ca1, Ca2, Zn1 and Zn2, a coarser mesh of k-points may change the gradient by up to a quarter, or by 0.04 × 10²¹ V/m² where it is small."]}, "run_times": {"this_property": ["r²SCAN single point with electric field gradients, 2 runs (16 atoms): 16 s (288 k-points) and 27 s (648 k-points) on 16 vCPUs (AMD EPYC).", "r²SCAN single point (16 atoms, 288 k-points): 23 s on 16 vCPUs (AMD EPYC).", "Together these used 18 vCPU-minutes."]}}